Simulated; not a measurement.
{"formula": "Ba4GdPd3O12", "space_group": "C2/m", "property": "electric field gradients and quadrupole couplings", "method": {"name": "r²SCAN", "program": "dft", "known_error": "In our tests on 74 crystals, none a known magnet or with a U, 83 quadrupole couplings lay typically 10% from the measured ones, but small ones can be far off, and in four salts with nearly degenerate d orbitals Fe's Mössbauer splittings were mostly 1.6 to 3 times too large."}, "notes": ["The gradients are for atoms at rest. Vzz is the tensor's principal value of largest size. A coupling is the size of eQVzz/h, for the isotope's tabulated quadrupole moment Q (Stone, IAEA, INDC(NDS)-0833, 2021). A site's number counts its element's sites in the structure's order.", "Spin–orbit coupling is left out, which can move the gradients at and beside Gd. In our tests it moved some heavy elements' by next to nothing, and Bi's in Bi₂Se₃ by over half.", "The gradient at Gd is less sure than the known error says: in our tests on three metals, Gd's was 0.4 to 1.6 times the measured one.", "The gradients are those of the magnetic state, whose order, uneven filling of the orbitals or slight distortion can give a site a gradient or an asymmetry that the structure's symmetry forbids. Where it makes a site's atoms differ, the largest is given. An NQR line leaves out the hyperfine field of that order, which would split it.", "The remaining notes are on the crystal's structure and ground state.", "Without a U, r²SCAN can turn an insulating oxide or halide with moments into a metal.", "r²SCAN can choose the wrong magnetic order in a metal."], "caution": "Some of these results are doubtful; see the notes after them.", "structure": {"cell": {"a": 10.178, "b": 5.858, "c": 10.835, "beta": 112.49}, "sites": [["Ba", "4i", 0.1301, 0, 0.3804], ["Ba", "4i", 0.2756, 0, 0.8581], ["Gd", "2a", 0, 0, 0], ["Pd", "2d", 0, 0.5, 0.5], ["Pd", "4i", 0.4294, 0, 0.2368], ["O", "4i", 0.2366, 0, 0.1001], ["O", "4i", 0.378, 0, 0.6076], ["O", "8j", 0.0117, 0.2592, 0.8555], ["O", "8j", 0.1144, 0.2751, 0.6402]], "relaxed_in": "r²SCAN", "starting_structure": "a guess, made by putting other elements into another crystal's structure, and relaxing or resizing it with learned potentials"}, "values": {"sites": {"Ba1": {"Vzz_1e21_V_per_m2": 7.56, "asymmetry": 0.27, "isotope": "137Ba", "quadrupole_coupling_size_MHz": 43.1, "highest_NQR_line_MHz": 21.8}, "Ba2": {"Vzz_1e21_V_per_m2": 4.64, "asymmetry": 0.42, "isotope": "137Ba", "quadrupole_coupling_size_MHz": 26.5, "highest_NQR_line_MHz": 13.6}, "Gd": {"Vzz_1e21_V_per_m2": -3.18, "asymmetry": 0.17, "isotope": "155Gd", "quadrupole_coupling_size_MHz": 97.6, "highest_NQR_line_MHz": 49.1}, "Pd1": {"Vzz_1e21_V_per_m2": null}, "Pd2": {"Vzz_1e21_V_per_m2": null}, "O1": {"Vzz_1e21_V_per_m2": 11.6, "asymmetry": 0.42, "Vzz_axis": "towards a neighbouring Pd", "isotope": "17O", "quadrupole_coupling_size_MHz": 7.15, "highest_NQR_line_MHz": 2.08}, "O2": {"Vzz_1e21_V_per_m2": -11.2, "asymmetry": 0.24, "Vzz_axis": "along b", "isotope": "17O", "quadrupole_coupling_size_MHz": 6.9, "highest_NQR_line_MHz": 2.05}, "O3": {"Vzz_1e21_V_per_m2": 11.5, "asymmetry": 0.18, "Vzz_axis": "towards a neighbouring Pd", "isotope": "17O", "quadrupole_coupling_size_MHz": 7.14, "highest_NQR_line_MHz": 2.13}, "O4": {"Vzz_1e21_V_per_m2": -11.6, "asymmetry": 0.21, "Vzz_axis": "at 90° to its shortest bond (to Pd)", "isotope": "17O", "quadrupole_coupling_size_MHz": 7.17, "highest_NQR_line_MHz": 2.13}}}, "ground_state": {"method": "r²SCAN", "program": "dft", "energy_above_hull_meV_per_atom": 4, "magnetic_order": "ferromagnetic"}, "notes_on_the_results": {"notes": ["In 10²¹ V/m², Vzz comes out as −1.31 (asymmetry 0.25) at Pd1 and −3.19 (asymmetry 0.38) at Pd2. That isn't given as a value, since it's what is left of large parts that cancel, on which our codes have disagreed.", "By Löwdin's projections, O1's p orbital along the axis of Vzz holds 1.44 electrons, and the two across it 1.73 each on average; O3's p orbital along the axis of Vzz holds 1.44 electrons, and the two across it 1.73 each on average; O4's p orbital along the axis of Vzz holds 1.80 electrons, and the two across it 1.54 each on average. These counts move charge from anions to cations, so they compare only between sites with like neighbours, and to about 0.03 electron. In our tests such counts followed large changes of a gradient, but not always those of about 10%.", "At Ba1, Ba2 and Gd, a coarser mesh of k-points may change the gradient by up to a quarter, or by 0.04 × 10²¹ V/m² where it is small.", "The remaining notes are on the crystal's structure and ground state.", "The ground state's Fermi level lies about 0.2 eV below a gap of about 2.0 eV, with 1 hole between them for every 20 atoms. A functional without exact exchange, or a high symmetry, can spread out a carrier that the real crystal traps."]}, "run_times": {"this_property": ["r²SCAN single point with electric field gradients, 2 runs (20 atoms, spin-polarised): 70 s (324 k-points) and 5.4 min (726 k-points) on 16 vCPUs.", "r²SCAN single point (20 atoms, 480 k-points, spin-polarised): 4.2 min on 16 vCPUs (Intel Xeon).", "Together these used 2.9 vCPU-hours."]}}